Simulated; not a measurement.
{"formula": "TaC", "space_group": "Fm-3m", "property": "the elastic constants, and the bulk, shear and Young's moduli", "method": {"name": "small strains, starting from the crystal as relaxed in revTPSS", "program": "VASP 6.6.1", "run_in": "revTPSS", "as_run": ["VASP strained the relaxed crystal, in revTPSS."], "in_general": "The cell is strained slightly along each independent direction, its atoms are relaxed, and the elastic constants are read from the stresses, in the ground state's own method and magnetic order. The moduli are Hill's means for a dense polycrystal at 0 K. They say how a perfect crystal gives at first, and nothing of when it yields or breaks. Our DFT code, VASP or ABINIT gives the forces and stresses, and our own scripts fit the constants to them. Outside our DFT code they also relax the atoms, and they correct VASP's stress for its cutoff."}, "notes": ["VASP strained the relaxed crystal, in revTPSS."], "structure": {"cell": {"a": 4.448}, "sites": [["Ta", "4a", 0, 0, 0], ["C", "4b", 0.5, 0.5, 0.5]], "relaxed_in": "revTPSS", "starting_structure": "a measured one from the Crystallography Open Database"}, "values": {"bulk_modulus_in_GPa": 341, "shear_modulus_in_GPa": 230, "Young's_modulus_in_GPa": 564}, "notes_on_the_results": {"notes": ["Elastic constants in GPa (atoms relaxed under strains of about 2%): C₁₁ = 783, C₁₂ = 120, C₄₄ = 180.", "A polycrystal, by Hill's mean: bulk modulus 341 GPa, shear modulus 230 GPa, Young's modulus 564 GPa, Poisson's ratio 0.22."]}, "run_times": {"this_calculation": ["The learned potential PET-OMat, finite-difference Hessian to precondition DFT's relaxation, 2 runs (2 atoms): 1 s each on 4 vCPUs (Intel Xeon).", "VASP, revTPSS relaxation in a fixed cell for the elastic constants, 2 runs (2 atoms, 26×26×26 k-mesh, 1 step): 1.7 min each on 16 vCPUs (AMD EPYC).", "Together these used 55 vCPU-minutes."]}}